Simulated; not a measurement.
{"formula": "RbAcSn2Cl8", "space_group": "P-1", "property": "relaxed structure and formation energy", "method": {"name": "r²SCAN+rVV10", "program": "dft", "known_error": "On compounds with a large volume per atom in our tests, it missed measured formation enthalpies by 0.06 eV per atom and volumes by 1.7% on average."}, "notes": ["The values with spin–orbit coupling rest on a further run, with no atom moved. All the others leave it out.", "The hull is built from a list of measured and predicted phases of these elements, in the same method. Most of those were relaxed by a learned potential and then loosely by DFT, which in a few left the potential's cell as it was.", "A label such as Cl1 counts that element's sites, in the structure's order.", "The formation energy is relative to bcc Rb, fcc Ac, grey Sn and Cl₂ molecules.", "Our list of phases has no other structure of this formula, so none was compared.", "Actinium has no stable isotope, so this crystal is radioactive.", "The gap of a halide in r²SCAN+rVV10 is typically 25 to 35% too narrow, by our tests."], "caution": "Some of these results are doubtful; see the notes after them.", "values": {"formation_energy_eV_per_atom": -1.929, "energy_above_hull_meV_per_atom": 78, "cohesive_energy_eV_per_atom": 3.77, "band_gap_eV": 4.02, "gap_is_direct": false, "least_direct_gap_eV": 4.18, "density_g_per_cm3": 4.09, "volume_Å3_per_atom": 28.17, "magnetic_order": "none", "formation_energy_with_spin_orbit_eV_per_atom": -1.923, "band_gap_with_spin_orbit_eV": 3.96, "least_direct_gap_with_spin_orbit_eV": 4.12, "dimensions_of_bonding": 3, "is_polar": false, "nearest_neighbours_Å": {"Sn–Cl": 2.53, "Ac–Cl": 2.87, "Rb–Cl": 3.24}, "neighbours": {"Rb": "10 Cl at 3.24 to 3.84 Å and 2 Sn at 3.74 Å", "Ac": "8 Cl at 2.87 to 3.39 Å [2 more Cl at 3.96 Å]", "Sn": "4 Cl at 2.53 to 2.96 Å [SnCl₄, all to one side, with angles of 82 to 171°; 2 more Cl at 3.36 to 3.45 Å]", "Cl1": "1 Ac at 2.87 Å, 1 Sn at 2.96 Å and 2 Rb at 3.24 and 3.74 Å", "Cl2 and Cl4": "1 Sn at 2.53 to 2.57 Å, 1 Ac at 3.12 to 3.39 Å and 1 Rb at 3.48 to 3.84 Å", "Cl3": "1 Sn at 2.67 Å, 1 Ac at 2.97 Å and 1 Rb at 3.39 Å"}, "lowest_mixture_of_other_formulas": [{"formula": "RbSn2Cl5", "space_group": "I4/mcm", "share_of_atoms": 0.667, "formation_energy_eV_per_atom": -1.53, "structure_is_by_analogy": true}, {"formula": "AcCl3", "space_group": "P6_3/m", "share_of_atoms": 0.333, "formation_energy_eV_per_atom": -2.962, "structure_is_from": "the Materials Project"}], "energy_above_that_mixture_meV_per_atom": 78}, "structure": {"cell": {"a": 6.085, "b": 7.418, "c": 9.476, "alpha": 60.02, "beta": 66.51, "gamma": 83.22}, "sites": [["Rb", "1a", 0, 0, 0], ["Ac", "1b", 0, 0, 0.5], ["Sn", "2i", 0.5399, 0.5456, 0.2275], ["Cl", "2i", 0.3267, 0.9283, 0.2197], ["Cl", "2i", 0.2418, 0.3471, 0.5456], ["Cl", "2i", 0.3015, 0.8272, 0.7107], ["Cl", "2i", 0.202, 0.4465, 0.1732]], "relaxed_in": "r²SCAN+rVV10", "before_relaxation": {"source": "a calculated one from the Alexandria database", "space_group": "P-1", "cell": {"a": 6.629, "b": 7.044, "c": 9.459, "alpha": 86.67, "beta": 87.07, "gamma": 88.02}, "sites": [["Rb", "1a", 0, 0, 0], ["Ac", "1b", 0, 0, 0.5], ["Sn", "2i", 0.4946, 0.4873, 0.2443], ["Cl", "2i", 0.2219, 0.8101, 0.2763], ["Cl", "2i", 0.2596, 0.3294, 0.459], ["Cl", "2i", 0.2609, 0.8567, 0.7203], ["Cl", "2i", 0.2847, 0.3626, 0.0537]]}}, "notes_on_the_results": {"notes": ["DFT reaches this structure both by itself and after a learned potential has taken the relaxation's first steps. No distortion of lower symmetry was looked for, except any that an order of spins or orbitals brings, so the crystal may be unstable against one.", "The crystal's relaxation moved far from the starting structure.", "Through its 8 Cl, Ac shares edges with 2 Sn, and corners with 4 Sn. Through its 4 Cl, Sn shares an edge with 1 Ac, and corners with 2 Ac. That count leaves out Rb.", "No moments survive from a start with parallel spins.", "The band gap is indirect, from a point near k = (−0.19, 0.37, 0.46) to the zone-boundary point k = (0.5, 0, 0). The least direct gap lies at a point near k = (−0.33, 0.29, 0.47). Here k is in the reciprocal axes of the conventional cell."]}, "run_times": {"relaxation_and_ground_state": ["The learned potential PET-MAD, first guess at the structure, which DFT may not use (12 atoms): 14 s on 4 vCPUs (AMD EPYC).", "r²SCAN+rVV10 single point, 3 runs (12 atoms): from 15 s (120 k-points) to 40 s (24 k-points, spin-polarised) on 16 vCPUs, summing to 86 s.", "r²SCAN+rVV10 single point (12 atoms, 36 k-points): 20 s on 4 vCPUs (AMD EPYC).", "r²SCAN+rVV10 relaxation, unconverged, 2 runs (12 atoms, 24 k-points): 5.1 min (30 steps) and 20 min (40 steps) on 16 vCPUs (Intel Xeon).", "r²SCAN+rVV10 relaxation, 4 runs (12 atoms): from 20 s (18 k-points, 2 steps) to 81 s (36 k-points, 8 steps) on 16 vCPUs (Intel Xeon), summing to 4.2 min.", "r²SCAN+rVV10 single point with band energies, 3 runs (12 atoms, 36 k-points): from 13 s (bands at 74 k-points) to 15 s (bands at 15 k-points) on 16 vCPUs, summing to 43 s.", "r²SCAN+rVV10+SOC single point with band energies (12 atoms, 36 k-points, bands at 14 k-points): 46 s on 16 vCPUs (AMD EPYC).", "Together these used 8.7 vCPU-hours."]}}